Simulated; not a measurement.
{"formula": "Ba3MgIr2O9", "space_group": "P-3m1", "property": "electric field gradients and quadrupole couplings", "method": {"name": "r²SCAN", "program": "dft", "known_error": "These runs use the DFT code's usual PAW data, as the ground state did."}, "notes": ["The gradients are for atoms at rest. Vzz is the tensor's principal value of largest size. A coupling is the size of eQVzz/h, for the isotope's tabulated quadrupole moment Q (Stone, IAEA, INDC(NDS)-0833, 2021). A site's number counts its element's sites in the structure's order.", "Spin–orbit coupling is left out, which can move the gradients at and beside Ir. In our tests it moved some heavy elements' by next to nothing, and Bi's in Bi₂Se₃ by over half.", "The gradients are those of the magnetic state, whose order, uneven filling of the orbitals or slight distortion can give a site a gradient or an asymmetry that the structure's symmetry forbids. Where it makes a site's atoms differ, the largest is given. An NQR line leaves out the hyperfine field of that order, which would split it.", "The gradient at Ir depends on how its open d shell is filled, which spin–orbit coupling, left out here, can change. In our tests on four salts of Fe with nearly degenerate d orbitals, the splittings were mostly 1.6 to 3 times too large.", "The remaining notes are on the crystal's structure and ground state.", "Without a U, r²SCAN can turn an insulating oxide or halide with moments into a metal.", "The magnetic orders were compared without spin–orbit coupling, which is strong on Ir, and can change which is lowest.", "r²SCAN can give a metal moments that are too large, or that the real one lacks, and can choose the wrong order."], "caution": "Some of these results are doubtful; see the notes after them.", "structure": {"cell": {"a": 5.705, "c": 6.996}, "sites": [["Ba", "1a", 0, 0, 0], ["Ba", "2d", "1/3", "2/3", 0.3388], ["Mg", "1b", 0, 0, 0.5], ["Ir", "2d", "1/3", "2/3", 0.833], ["O", "3e", 0.5, 0, 0], ["O", "6i", 0.1726, 0.8274, 0.6748]], "relaxed_in": "r²SCAN", "starting_structure": "a calculated one from the Alexandria database"}, "values": {"sites": {"Ba1": {"Vzz_1e21_V_per_m2": -2.73, "asymmetry": 0.0, "isotope": "137Ba", "quadrupole_coupling_size_MHz": 15.6, "highest_NQR_line_MHz": 7.79}, "Ba2": {"Vzz_1e21_V_per_m2": 1.55, "asymmetry": 0.0, "isotope": "137Ba", "quadrupole_coupling_size_MHz": 8.82, "highest_NQR_line_MHz": 4.41}, "Mg": {"Vzz_1e21_V_per_m2": -0.05, "asymmetry": 0.0, "isotope": "25Mg", "quadrupole_coupling_size_MHz": 0.226, "highest_NQR_line_MHz": 0.068}, "Ir": {"Vzz_1e21_V_per_m2": -2.34, "asymmetry": 0.0, "Vzz_axis": "along c", "isotope": "191Ir", "quadrupole_coupling_size_MHz": 46.1, "highest_NQR_line_MHz": 23.1}, "O1": {"Vzz_1e21_V_per_m2": 11.7, "asymmetry": 0.01, "isotope": "17O", "quadrupole_coupling_size_MHz": 7.22, "highest_NQR_line_MHz": 2.17}, "O2": {"Vzz_1e21_V_per_m2": 11.0, "asymmetry": 0.0, "isotope": "17O", "quadrupole_coupling_size_MHz": 6.79, "highest_NQR_line_MHz": 2.04}}}, "ground_state": {"method": "r²SCAN", "program": "dft", "energy_above_hull_meV_per_atom": 9, "magnetic_order": "antiferromagnetic"}, "notes_on_the_results": {"notes": ["At Ir, a coarser mesh of k-points changes the gradient by 7%.", "By Löwdin's projections in the DFT code, Ir's d orbitals hold 6.80 electrons, and dxy + dx²−y² − (dxz + dyz)/2 − dz² is −0.02, with z along the axis of Vzz. These counts move charge from anions to cations, so they compare only between sites with like neighbours, and to about 0.03 electron. A positive imbalance makes Vzz more positive, but uneven p orbitals, which aren't counted, often outweigh it.", "The gradient at Ir is less sure than the known error says.", "At Ba1, Ba2, Mg, O1 and O2, a coarser mesh of k-points may change the gradient by up to a quarter, or by 0.04 × 10²¹ V/m² where it is small.", "The remaining notes are on the crystal's structure and ground state.", "The Ir ions lie on a symmetry axis and, by a rough count from the net moment, may have their d level partly filled, and no run started from a Jahn–Teller distortion that alternates from ion to ion. So r²SCAN could have missed a gap that needs such a distortion, or an order of the orbitals or charges.", "Spin–orbit coupling takes the ground state's density of states at the Fermi level from 0.17 to 0.23 per eV per atom.", "By the formula's charges, its Ir has four 5d electrons, and in an octahedron spin–orbit coupling usually leaves such an ion with no moment (J = 0). So the real crystal may well have no moments on Ir, and no order of them. In our tests K₂OsBr₆ and Ba₂YIrO₆ kept their moments even with the coupling, though both are really non-magnetic (Warzanowski et al., doi:10.1103/PhysRevB.108.125120, 2023; and Hammerath et al., arXiv:1707.06027, 2017)."]}, "run_times": {"this_property": ["r²SCAN single point with electric field gradients (30 atoms, 243 k-points, spin-polarised): 31 s on 16 vCPUs (Intel Xeon).", "r²SCAN single point with electric field gradients on a coarser k-mesh as a check (30 atoms, 144 k-points, spin-polarised): 1.8 min on 4 vCPUs (Intel Xeon).", "r²SCAN single point (30 atoms, 288 k-points, spin-polarised): 46 s on 16 vCPUs (AMD EPYC).", "Together these used 28 vCPU-minutes."]}}